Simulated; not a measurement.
{"formula": "Fe2(HPO3)3", "space_group": "P6_3/m", "property": "lattice thermal conductivity", "of": {"temperature_K": 600}, "method": {"name": "the phonons' Boltzmann equation with three-phonon, four-phonon and isotope scattering but none by spins, and wave-like tunnelling between branches, on forces from r²SCAN+U", "program": "The DFT code, and phono3py 4.13, with our own scripts for the force constants, the four-phonon rates and the isotopes' scattering", "known_error": "In our test of r²SCAN near 300 K on 7 crystals with such strongly damped phonons, it was typically a factor of 1.4 from the measured value, and mostly too low. None of those was a metal or a magnet, or held hydrogen. Our first tests had four-phonon rates from the quartic constants alone. With this record's method, on r²SCAN's or r²SCAN+rVV10's forces from the DFT code, 68 crystals' conductivities near 300 K lay a median of 12% above their measured values, and missed them by a factor of 1.3 on average. Most of those have no molecular ion."}, "notes": ["The conductivity is a mean over directions, for the perfect lattice as it is at 0 K, whether or not that survives to this temperature.", "The force constants were fitted to the forces in 44 randomly displaced supercells, with Born charges found by perturbation theory with PBEsol+U, on the crystal as relaxed in that, with a U of 3.5 eV on Fe.", "The forces are those of the antiferromagnetic state that was calculated, at 0 K. Heat that the spins carry is left out, and so is their scattering of phonons. That scattering would lower the lattice's part, above all where the spins are disordered. In our test at 300 K, MnF₂, MnO and MnTe, and NiO and Fe₂O₃ with a U, came out at 0.7 to 1.4 times their measured conductivities, but Cr₂O₃ at 3.4 times.", "The strongest bonds set the cubic forces' share, which says little of a loosely held atom.", "The carriers' medians are weighted by the heat that each mode carries, and that of the free path needn't be the product of the other two. These medians follow whichever modes still carry the heat, so more scattering can raise them.", "The carriers' speed along a direction is only its part that way, and the figures that name no direction are of the mean.", "Branches are counted from the lowest at each wavevector.", "The phonons' mesh has 175 wavevectors, and a listed mode's share of the heat is that of all its equivalent wavevectors together. The modes nearest Γ also stand for the longer waves that the mesh misses, so their shares, and those of the lowest frequencies, depend on the mesh. The four-phonon rates are sampled at random, so the lifetime and share of a mode that is scattered mostly that way can be far off.", "Tunnelling between branches is in the conductivity, and is left out of the shares of the heat and of the medians.", "Hydrogen's zero-point motion is large, and its effect on the force constants is left out. In our test, r²SCAN gave LiH 1.5 times its measured conductivity, and NaH 3 times a pressed pellet's.", "An element's sites are numbered in the order in which the structure lists them.", "The heat capacity and the diffusivity too are the vibrations' alone.", "Wavevectors q are in the reciprocal axes of the conventional cell.", "The remaining notes are on the crystal's structure and ground state.", "In our tests on oxides, the gap in r²SCAN with a U missed measured ones by 0.5 eV on average, and was about as often too wide as too narrow.", "r²SCAN+U can choose the wrong magnetic order, or give one to a crystal that really has none."], "caution": "Some of these results are doubtful; see the notes after them.", "structure": {"cell": {"a": 8.055, "c": 7.4}, "sites": [["Fe", "4f", "1/3", "2/3", 0.0483], ["H", "6h", 0.0244, 0.1824, 0.25], ["P", "6h", 0.3554, 0.0465, 0.25], ["O", "6h", 0.1282, 0.5139, 0.25], ["O", "12i", 0.1632, 0.7308, 0.5779]], "relaxed_in": "r²SCAN+U (U = 2.5 eV on Fe)", "starting_structure": "a measured one from the Crystallography Open Database"}, "values": {"conductivity_W_per_m_K": 2.1, "conductivity_by_axis_W_per_m_K": {"a": 1.1, "b": 1.1, "c": 4.2}, "isotopically_pure_conductivity_W_per_m_K": 2.1, "conductivity_in_100_nm_grains_W_per_m_K": 1.8, "conductivity_by_axis_within_one_100_nm_grain_W_per_m_K": {"a": 0.91, "b": 0.91, "c": 3.6}, "frequency_below_which_heat_is_carried_in_100_nm_grains_cm-1": {"50%": 54, "90%": 230}, "percent_of_heat_by_the_lowest_three_branches_in_100_nm_grains": 65, "lattice_thermal_diffusivity_mm2_per_s": 0.79, "isochoric_heat_capacity_MJ_per_m3_K": 2.7, "heat_carriers": {"median_free_path_nm": 13, "median_speed_km_per_s": 2.7, "median_lifetime_ps": 4.8, "percent_of_heat_capacity_that_carries_half_the_heat": 0.8}, "heat_carriers_along_the_best_direction": {"median_speed_km_per_s": 2.9, "median_lifetime_ps": 3.5, "percent_of_heat_capacity_that_carries_half_the_heat": 0.6}, "heat_carriers_along_the_worst_direction": {"median_speed_km_per_s": 1.6, "median_lifetime_ps": 10, "percent_of_heat_capacity_that_carries_half_the_heat": 0.2}, "frequency_below_which_heat_is_carried_cm-1": {"50%": 53, "90%": 177}, "percent_of_heat_by_frequency_cm-1": {"0 to 200": 91, "200 to 400": 3, "400 to 600": 1, "600 to 800": 0, "800 to 1000": 0, "1000 to 1200": 5, "over 1200": 1}, "percent_of_heat_by_branch": {"1": 21, "2": 21, "3": 29, "4": 3, "5": 5, "6": 2, "7 to 102": 19}, "modes_that_carry_the_most_heat": [{"branch": 3, "at": "q = (1/5, 0, 1/7)", "equivalent_wavevectors": 12, "frequency_cm-1": 54, "speed_km_per_s": 5.6, "lifetime_ps": 5.0, "percent_of_heat": 10.2}, {"branch": 3, "at": "q = (0, 0, 1/7)", "equivalent_wavevectors": 2, "frequency_cm-1": 44, "speed_km_per_s": 6.7, "lifetime_ps": 19, "percent_of_heat": 7.5}, {"branch": 2, "at": "q = (1/5, 0, 1/7)", "equivalent_wavevectors": 12, "frequency_cm-1": 31, "speed_km_per_s": 2.6, "lifetime_ps": 14, "percent_of_heat": 6.3}, {"branch": 1, "at": "q = (1/5, 0, 1/7)", "equivalent_wavevectors": 12, "frequency_cm-1": 25, "speed_km_per_s": 2.4, "lifetime_ps": 12, "percent_of_heat": 4.6}, {"branch": 3, "at": "q = (1/5, 0, 0)", "equivalent_wavevectors": 6, "frequency_cm-1": 31, "speed_km_per_s": 2.9, "lifetime_ps": 12, "percent_of_heat": 4.3}, {"branch": 5, "at": "q = (1/5, 0, 2/7)", "equivalent_wavevectors": 12, "frequency_cm-1": 89, "speed_km_per_s": 5.1, "lifetime_ps": 2.6, "percent_of_heat": 3.5}, {"branch": 1, "at": "q = (1/5, 0, 0)", "equivalent_wavevectors": 6, "frequency_cm-1": 17, "speed_km_per_s": 1.7, "lifetime_ps": 29, "percent_of_heat": 3.4}, {"branch": 2, "at": "q = (1/5, 0, 0)", "equivalent_wavevectors": 6, "frequency_cm-1": 26, "speed_km_per_s": 2.6, "lifetime_ps": 11, "percent_of_heat": 3.1}], "heat_capacity_weighted_anharmonic_linewidth_percent_of_frequency": 4.3, "cubic_forces_at_classical_thermal_displacements_percent_of_harmonic": 21, "four_phonon_percent_of_heat_carrying_phonons_scattering": 17, "tunnelling_percent_of_conductivity": 21}, "ground_state": {"method": "r²SCAN+U", "program": "dft", "energy_above_hull_meV_per_atom": 65, "magnetic_order": "antiferromagnetic"}, "notes_on_the_results": {"notes": ["The isotopes' scattering is by Tamura's formula, with each atom's density of modes from our own sum over 9,803 wavevectors, in place of phono3py's widths.", "The four-phonon rates are our own sum of the golden rule. Beside the quartic constants, their amplitude has the cubic ones in second order, which cancel much of the quartic term where stiff bonds swing.", "Resonances, which the three-phonon rates already count, are subtracted from the four-phonon ones, and a rate that then falls below zero is set to zero.", "The conductivity would be 19% higher without four-phonon scattering, and 1% lower in the relaxation-time approximation.", "Our own correction for the longest sound waves, which phono3py's mesh samples poorly, gives 12% of the conductivity.", "The grains' walls are taken to scatter every phonon. The conductivity in grains includes 0.45 W/(m K) of tunnelling, which was calculated again with the walls' scattering added to the modes' widths. The values by axis within one grain include tunnelling.", "Tunnelling isn't calculated again for the mean values without four-phonon scattering and with one isotope of each element, but is held at 0.45 W/(m K).", "By the fitted force constants, the lowest optical mode at Γ is 73 cm⁻¹, with 69% of its kinetic energy on O (61% on O2) and 23% on Fe; and the lowest mode of the waves that double the cell, at M, is 32 cm⁻¹, moving the atoms mostly perpendicular to c, with 41% of its kinetic energy on O (28% on O2 and 13% on O1), 35% on Fe and 23% on P. Under 40 cm⁻¹ the fit can be off by tens of cm⁻¹, and can hide a weak instability. A mode can be low because its atoms are heavy, so these shares needn't show which atom is held most loosely.", "At 600 K its phonons are strongly damped. Heat then also shifts their frequencies, which is left out, and can change the value by a third or more.", "A separate calculation of its harmonic spectrum, by frozen waves, found no imaginary mode at its own wavevectors."]}, "run_times": {"this_property": ["Drawing of randomly displaced supercells: 3 s on 4 vCPUs (AMD EPYC).", "r²SCAN+U single point, 48 runs (spin-polarised): from 12 s (102 atoms, 2 k-points) to 79 s (170 atoms, 6 k-points) on 16 vCPUs (AMD EPYC), summing to 29 min.", "PBEsol+U single point (34 atoms, 3×3×3 k-mesh, spin-polarised): 23 s on 4 vCPUs (AMD EPYC).", "PBEsol+U single point (34 atoms, 5×5×5 k-mesh, spin-polarised): 13 s on 16 vCPUs (AMD EPYC).", "PBEsol+U relaxation (34 atoms, 3×3×3 k-mesh, spin-polarised, 6 steps): 13 s on 16 vCPUs (AMD EPYC).", "PBEsol+U single point with band energies, 2 runs (34 atoms, 5×5×5 k-mesh, spin-polarised): 32 s (bands at 57 k-points) and 35 s (bands at 50 k-points) on 16 vCPUs (AMD EPYC).", "PBEsol+U DFPT permittivity and Born charges with their ground state (34 atoms, 4×4×4 k-mesh, further k-points of its own for the field's response, spin-polarised): 50 s on 16 vCPUs (AMD EPYC).", "phono3py and our own script, phonon Boltzmann transport with three-phonon scattering and randomly sampled four-phonon processes, after a fit of force constants to given forces (34 atoms, 175 three-phonon q-points): 17 min on 16 vCPUs (AMD EPYC).", "Together these used 13 vCPU-hours."]}}